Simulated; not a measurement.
{"formula": "CaCu2O4", "space_group": "I4_1/a", "property": "barrier to an ion's migration", "of": {"ion": "O", "charge": -2, "mechanism": "vacancy", "path": "the easiest"}, "method": {"name": "HSE06 in a supercell, on paths from nudged elastic bands in the learned potential PET-MAD", "program": "The DFT code, with UPET 0.3.1 and ASE 3.30 for the paths", "known_error": "In our tests on 21 barriers of charged defects in insulators, nearly all of them vacancies, HSE06 missed the measured one by 0.16 eV on average and was too low in 17, where r²SCAN missed by 0.13 eV."}, "notes": ["The barrier is the least energy, above the lowest form of one isolated vacancy, at which the hops that were found join into an endless path. The energy to make the vacancy, its binding to other defects, and zero-point motion are left out.", "The supercell has 56 atoms and repeats every 8.1 Å, with the crystal's lattice held. The vacancy is made by removing O²⁻, against a uniform background charge, so no polaron goes with it. The lattice is r²SCAN's, and HSE06's own could give another barrier. The potential has no notion of charge, so its own energies may be those of another charge.", "The potential's own figures and the size corrections come from structures that the learned potential PET-MAD relaxed and DFT didn't. The potential was trained on r²SCAN, and has no notion of charge.", "Each energy has its own size correction, for the strain between the defect and its periodic copies, which the potential finds in a cell of 224 atoms. By a sum over point charges, the charge's interaction with its copies makes the barrier too high by about 1.1 eV divided by the static permittivity, which wasn't calculated.", "HSE06 samples the supercell's whole zone with a mesh of 8 k-points.", "The search follows a limited number of forms and hops, and can miss a lower path.", "Fixed settings of the search for hops, unless a run says otherwise: BFGS relaxes the defect's forms to 0.015 eV/Å or for 150 steps, whichever comes first. Each hop is first relaxed halfway along, in up to 5 of the roomiest ways past the atoms in between. Only hops that may bear on a barrier, and a few more, get a band, by one of those ways. Another way gets one only if its middle lies below that band's top, so a lower way can be missed. A band starts with 5 to 9 images between its ends, and has springs of 1 eV/Å² and the improved tangent. FIRE moves it to 0.3 eV/Å or for 25 steps, and then, with its top image climbing and looser limits for the others, to 0.04 eV/Å or for 80 steps. A band that passes a resting place is split there. A top image that hasn't settled is then moved on its own, by BFGS. A hop is given up if its ends relax to other places, if over 0.12 eV/Å is left on its top image, or if an atom jumps over 2.2 Å between images. In a larger cell BFGS relaxes each form and saddle to 0.01 eV/Å or for 110 steps, with a saddle kept from moving along its unstable mode, or along its band if none is found. It counts as lost there if its fastest atom's distance to one of its 4 nearest neighbours changes by over 0.3 Å. Any band still running 120 minutes into the search is stopped, and so is any relaxation at 180 minutes.", "Fixed settings of the denser bands in PET-MAD: up to 12 hops that still have no saddle, and may decide the easiest path or the barrier that was asked for, get such bands from two starts, and keep the lower. Those have 7 to 35 images between their ends, whatever number the run has set, and springs of 5 eV/Å². FIRE moves them whole for up to 250 steps, and only then do their top images climb, by BFGS. They are given up 220 minutes into the search, and in this potential the search's other two limits on time are 180 minutes longer than usual.", "Fixed settings of DFT's correction of a hop: it takes up to 10 quasi-Newton steps, which start from the potential's force constants and move no atom over 0.2 Å. They end once the next is predicted to change the energy by under 0.02 eV, or 0.06 after the last that is allowed, and that change is added. A saddle whose first forces reach 0.15 eV/Å (rms) is also tested by a step off it, if any step is left. HSE06 takes its own such steps after the semilocal functional's, from that one's geometry and force constants wherever it has settled the cell.", "The remaining notes are on the crystal's structure and ground state.", "In our tests on oxides and fluorides of Cu or Ag that is beyond divalent, the gap in r²SCAN was typically 45 to 65% narrower than HSE06's, which may itself be too wide."], "caution": "The crystal's structure or ground state is in some doubt; see the notes after the results.", "values": {"barrier_eV": 1.38, "path_crosses_the_crystal": "in the ab plane", "hops_calculated_in_DFT": [{"between": "two O sites", "length_Å": 3.04, "direction": "in the ab plane", "saddle_above_the_lowest_form_eV": 1.38}, {"between": "two O sites", "length_Å": 2.51, "saddle_above_the_lowest_form_eV": 1.46}], "neighbours_of_the_moving_ion": {"at_the_limiting_saddle": "1 Cu at 1.80 Å, 1 more Cu at 2.25 Å and 2 Ca at 2.29 to 2.47 Å", "nearest_other_atom_there": "O at 2.48 Å", "nearest_Cu_there_had_they_not_moved": "1.77 Å", "nearest_Cu_when_it_is_on_its_lattice_site": "2 at 1.83 Å"}, "size_correction_in_the_barrier_eV": -0.03, "by_the_learned_potential_alone": {"barrier_eV": 1.24, "energies_along_the_limiting_hop_without_size_correction_eV": [0.0, 0.09, 0.82, 1.27, 1.11, 1.07, 0.7, 0.17, 0.02], "limiting_hop_bows_by_Å": 0.3}}, "structure": {"origin_choice": 2, "cell": {"a": 5.706, "c": 9.391}, "sites": [["Ca", "4a", 0, 0.25, 0.125], ["Cu", "8d", 0, 0, 0.5], ["O", "16f", 0.1423, 0.0246, 0.3257]], "relaxed_in": "r²SCAN", "starting_structure": "a calculated one from the Materials Project"}, "ground_state": {"method": "r²SCAN", "program": "dft", "energy_above_hull_meV_per_atom": 0, "magnetic_order": "none"}, "notes_on_the_results": {"notes": ["The path also needs 1 other kind of hop, with a lower saddle, which this calculation left to the potential.", "For comparison, r²SCAN by the DFT code puts the limiting saddle 1.36 eV above the same form of the vacancy, with the same correction for the cell's size, where HSE06 has 1.38.", "On the vacancy as r²SCAN had relaxed it, HSE06 found forces of 0.24 eV/Å (rms), and took 2 steps, which moved atoms by up to 0.05 Å. On the saddle as r²SCAN had relaxed it, HSE06 found forces of 0.22 eV/Å (rms), and took 1 step, which moved atoms by up to 0.05 Å.", "Of 9 candidate hops, the potential has a finished band for 6. With no correction for the cell's size, it has the limiting hop's top at 1.27 eV. The lowest hops that this calculation left to the potential are one of 2.66 Å, with its top at 0.77 eV; one of 3.19 Å in the bc plane, at 2.20 eV; one of 3.53 Å along ⟨120⟩, at 2.28 eV. Those with no finished band include one of 3.18 Å, whose roughly relaxed middle lies at 3.20 eV.", "HSE06's barrier was sought only for the easiest path. In the semilocal functional, the easiest path takes 1.36 eV, and joining hops into one network in all three directions takes 1.43 eV, by a calculation that rests partly on structures which only the potential relaxed.", "In the supercell the potential has 1.27 eV for the saddle that limits its own easiest path, and on the same structures, with no atom moved, a second potential, PET-OMat, has 1.09 eV.", "The remaining notes are on the crystal's structure and ground state.", "Learned potentials relaxed some other structures of this formula and put them higher, and DFT didn't calculate them, so one may still be lower."]}, "run_times": {"this_property": ["HSE06 single point, 10 runs: from 15 s (14 atoms, 4×4×4 k-mesh) to 94 s (55 atoms, 8 k-points, charged cell) on 16 vCPUs (AMD EPYC), summing to 13 min.", "r²SCAN single point (14 atoms, 4×4×4 k-mesh): 4 s on 4 vCPUs (AMD EPYC 9R45).", "The learned potential PET-MAD, relaxations and nudged elastic bands for a vacancy's hops, then single points of the smaller cell in PET-OMat (55 atoms, at least 6 paths, minima and saddles relaxed again with 223 atoms): 12 min on 16 vCPUs (AMD EPYC).", "The learned potential PET-MAD, finite-difference Hessian to precondition DFT's steps, 3 runs (55 atoms): 35 to 40 s each on 4 vCPUs (AMD EPYC), summing to 1.9 min.", "r²SCAN single point, 9 runs (55 atoms, 8 k-points, charged cell): 24 to 44 s each on 4 vCPUs (AMD EPYC), summing to 5.0 min.", "Together these used 7.0 vCPU-hours."]}}